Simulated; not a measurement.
{"formula": "Si", "space_group": "Fd-3m", "property": "an insulator's band gap by Slater's half-occupation idea, a semilocal stand-in for GW", "method": {"name": "the DFT-1/2 method, starting from the crystal as relaxed in r²SCAN", "program": "VASP 6.6.1; Quantum ESPRESSO 7.5 for the free atoms' tabulated potentials", "run_in": "PBEsol-1/2", "in_general": "Ferreira, Marques and Teles's method (2008) adds to PBEsol the change in an atom's potential on losing half an electron, cut off to give the widest gap. It is self-consistent, without spin–orbit coupling. Against Tran and Blaha's measured gaps (2017), ours average 0.3 eV too wide for 32 semiconductors (at worst 1.0), and too narrow for five wide-gap oxides (0.5), seven wide-gap halides (1.0), and copper(I) oxide and halides (0.9). Quantum ESPRESSO's atomic code gives that change in the potential, and VASP the levels. Our own scripts trim the change, add it to the PAW data, choose the shells and radii, and find the band edges.", "caveats": ["Its base functional and its rule for d shells were kept here partly because the alternatives overshot measured gaps further, and this crystal may have been among those compared."]}, "values": {"band_gap_in_PBEsol-1/2_in_eV": 1.23, "excess_of_the_least_direct_gap_over_the_band_gap_in_PBEsol-1/2_in_eV": 1.7}, "structure": {"origin_choice": 2, "cell": {"a": 5.444}, "sites": [["Si", "8a", 0.125, 0.125, 0.125]], "relaxed_in": "r²SCAN", "starting_structure": "a measured one from the Crystallography Open Database"}, "notes_on_the_results": {"notes": ["Band gap in PBEsol-1/2, by VASP, on the structure that r²SCAN gave: 1.23 eV, indirect, from Γ to a point near k = (0.82, 0, 0). The least direct gap is 2.94 eV, at Γ. Here k is in the reciprocal axes of the conventional cell.", "In plain PBEsol, the valence top's projection on the atoms' orbitals is 100% Si p. A quarter of an electron was taken from Si 3p, since its atoms are bonded to corrected atoms and share the hole with them.", "The radius was scanned on a coarser k-mesh, where plain PBEsol gives a gap of 0.46 eV. With Si 3p's potential cut off at 1.59, 1.86 and 2.18 Å, the gap is 1.01, 1.20 and 1.19 eV, so 2.00 Å was taken, at the peak of a curve through those.", "With the correction, the projection is 100% Si p at the valence top, and 51% Si p and 49% Si s at the conduction bottom.", "Band gap in r²SCAN itself, by our DFT code in the ground state: 0.77 eV, indirect, from Γ to a point near k = (0.86, 0, 0)."]}, "run_times": {"this_calculation": ["VASP, PBEsol-1/2 ground state and band-edge search, with the coarser runs that choose the correction (2 atoms, 432 k-points): 19 s on 16 vCPUs (AMD EPYC)."]}}